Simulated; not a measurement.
{"step": "Mo(NH3)I* → MoI* + NH3*", "face": "β-Mo₂N(001)", "about": "Part of a network of reactions for the thermal atomic layer deposition of Mo2N on itself. The slab was cut from the crystal at rev-vdW-DF2's lattice (a = 4.244, c = 7.987 Å), and is 10.3 Å thick, with its lowest 67% of atoms held and Mo and N outermost. In rev-vdW-DF2 it had the lowest surface energy of 12 endings with the film's own formula, of 8 low-index faces that aren't polar, each in its smallest cell. In rev-vdW-DF2's tests of this slab with Cl, CO and an adatom, a finer k-mesh than the energies' moved an energy of adsorption by up to 0.03 eV (1.3%), a wider cell (where the site was the same) by 0.01 eV (0.4%), and more held layers by 0.01 eV (0.6%), where the percentages are of those energies' mean size. In rev-vdW-DF2 3.5% of the bulk crystal's phonon modes are imaginary, down to 125i cm⁻¹, so it may distort, though this slab didn't. By that functional's static energies this ending would take up more N wherever the film is stable, so a lone fragment here binds to a face that would probably be partly covered. Vibrations are taken on a rigid slab, so by the reduced mass the stretch of a bond to one of its N, other than H's, can be a quarter or more too low. The film is taken to be this form of the crystal, though it may grow in another, or be amorphous.", "method": "Plane-wave PAW DFT in our DFT code. rev-vdW-DF2 made the structures and vibrations, from starts that learned potentials proposed, and r²SCAN+rVV10, optB88-vdW and RPBE are single points on those structures. optB88-vdW is close kin to rev-vdW-DF2, so their agreement shows little, and RPBE has no dispersion, so it binds large fragments too weakly. A star marks what is adsorbed. Each fragment is alone in its cell on a clean face, where a film that grows is crowded and rough. Energies are electronic, with no zero-point energy unless they say so. The slab is Mo72N36, with its lowest 72 atoms held, in a cell of 1.08 nm² by 27.5 Å, with a dipole correction. Its k-mesh is 2×2 shifted for structures and 3×3 shifted for energies, which are extrapolated from a Gaussian smearing of 0.2 eV. Each energy had a search for lower electronic states. rev-vdW-DF2's also tested for a magnet, and the other methods have spin only where it found one. Wavenumbers are with the slab held still, so by the reduced mass the stretch of a bond to one of its atoms is too low, by up to about half where that atom is much the lighter. Reactants and products are each at their lowest found, and apart, from runs that aren't among those timed here. Atoms count as bonded within 1.22 times the sum of their covalent radii plus 0.1 Å, and hollows of different stacking aren't told apart.", "search": "The learned potential PET-MAD began 18 scans and 40 guesses with the bonds half made, and refined the lowest, which it also tried at 24 other places. Another learned potential climbed from 32 copies of the lowest tops. DFT tried 3 of the lowest paths, and a lower one may exist. Moves between sites and conformers are taken to be faster than the step. One calculator jumped between all these structures, which is the likely cause of any warning on its trajectory's energy.", "known_errors": ["Against 15 barriers of small molecules on Ru, Rh, Ir and NiAl, derived from measurements (three are those of functionals that match molecular beams, one of them RPBE), the mean absolute error was 0.41 eV (46% of the mean size) in rev-vdW-DF2, 0.50 (55%) in r²SCAN+rVV10, 0.35 (39%) in optB88-vdW and 0.16 (18%) in RPBE. On average rev-vdW-DF2 put the 7 from the gas 0.56 eV (77%) too low, the 5 splittings on the surface 0.29 eV (31%) too low and the 3 recombinations 0.28 eV (22%) too high. In rev-vdW-DF2, 29 differences between them of over 0.2 eV (0.87 on average) were 58% off, and 86% had the right sign. So rev-vdW-DF2 missed our pass mark (0.2 eV and 25%, with differences under 50% off and 85% right in sign). RPBE met it. Trends between faces are barely tested. No measured case had a halogen, a precursor or a large ligand, or was on Mo or a silicide.", "In all 26 whole reactions that were checked against tabulated enthalpies (of metal halides, carbonyls and RuO₄), all four methods put the way from the gaseous precursor to the film too far uphill, by a mean 1.6 to 1.9 eV a molecule (47% to 57% of the mean size). Their spread doesn't show this error, and how it's shared among the steps is unknown.", "A random 162 steps were searched again on PET-MAD alone, about three times as hard and from another seed. In rev-vdW-DF2 its top was over 0.1 eV lower (about 14% of a typical barrier) in 24, and that much higher in 11. Only 10 of the lower ones were converged saddles that lead to the products, and those were at most 0.5 eV lower.", "As a test of the program alone, VASP made r²SCAN+rVV10 single points on the same structures for 1099 steps of smaller fragments without spin. Its barriers differed from our DFT code's by a mean 0.004 eV (0.6% of their mean size), and by at most 0.03."], "outcome": "The top is a saddle that was converged on DFT's forces, with a negative curvature along its mode. DFT relaxations from its two sides gave the structures before and after it. Those could stop at 0.05 eV/Å, so either may be a shelf and no true minimum.", "top_above_the_reactants_eV": {"rev-vdW-DF2": 0.76, "r²SCAN+rVV10": 0.79, "optB88-vdW": 0.79, "RPBE": 0.9, "range": "0.14 eV, 17% of their mean size (0.03 eV without RPBE)"}, "reaction_energy_eV": {"rev-vdW-DF2": 0.04, "r²SCAN+rVV10": 0.08, "optB88-vdW": 0.01, "RPBE": 0.27, "range": "0.26 eV, of values near zero (0.07 eV without RPBE)", "signs": "too near zero to tell"}, "rates": {"about": "By transition-state theory, at kT/h over the highest in free energy of the top and the two sides, with no tunnelling, diffusion or count of equivalent paths. Where two fragments meet, a constant is per site, and is to be multiplied by both coverages. The adsorbate's atoms vibrate harmonically on a rigid slab, with imaginary modes and those under 50 cm⁻¹ raised to that, which understates the entropy of what is loosely bound.", "°C": [200, 300, 400], "forward": {"rev-vdW-DF2_zero_point_change_to_the_top_eV": -0.06, "rev-vdW-DF2_prefactor_over_the_top_at_300_°C_per_s": "3.0e+12", "log10_rate_constant_per_s": {"rev-vdW-DF2": [4.9, 6.3, 7.2], "r²SCAN+rVV10": [4.6, 6.0, 7.0], "optB88-vdW": [4.7, 6.1, 7.0], "RPBE": [3.4, 5.1, 6.2], "range": [1.5, 1.2, 1.0], "range_without_RPBE": [0.3, 0.3, 0.2]}}, "backward": {"rev-vdW-DF2_zero_point_change_to_the_top_eV": -0.07, "rev-vdW-DF2_prefactor_over_the_top_at_300_°C_per_s": "7.3e+12", "log10_rate_constant_per_s": {"rev-vdW-DF2": [5.8, 7.1, 8.0], "r²SCAN+rVV10": [5.9, 7.2, 8.1], "optB88-vdW": [5.2, 6.6, 7.6], "RPBE": [6.8, 7.9, 8.7], "range": [1.6, 1.3, 1.1], "range_without_RPBE": [0.7, 0.6, 0.5]}}}, "in_rev-vdW-DF2": {"apart": {"Mo(NH3)I*": "Mo to 5 Mo; I to 1 Mo", "MoI*": "Mo to 3 Mo and 1 N; I to 2 Mo", "NH3*": "N to 1 Mo"}, "along_the_path": {"before": {"eV_against_the_top_on_the_structures_mesh": -0.74, "parting_Mo1–N3_Å": 2.26, "bonded": "Mo to 5 Mo; I to 1 Mo"}, "top": {"eV_against_the_top_on_the_structures_mesh": 0.0, "parting_Mo1–N3_Å": 2.57, "bonded": "Mo to 5 Mo; I to 1 Mo; N to 1 Mo"}, "after": {"eV_against_the_top_on_the_structures_mesh": -0.19, "parting_Mo1–N3_Å": 3.08, "bonded": "Mo to 5 Mo; I to 1 Mo; N to 1 Mo"}}, "at_the_top": {"bonds_to_the_slab_Å": {"Mo1–Mo(s)": [2.5, 2.5, 2.58, 2.6, 3.18], "I2–Mo(s)": [2.9], "N3–Mo(s)": [2.5]}, "own_bonds_Å": {"Mo1–I2": 2.76, "Mo1–N3": 2.57, "N3–H4": 1.04, "N3–H5": 1.03, "N3–H6": 1.03}, "bader_charge_e": -0.17, "bader_charges_e": {"Mo1": 0.26, "I2": -0.45, "N3": -1.11, "H4": 0.36, "H5": 0.38, "H6": 0.38}, "work_function_eV": {"clean": 4.15, "with_it": 3.73}, "d_band_centre_of_the_bonded_atoms_when_clean_eV": -0.33, "largest_move_of_a_slab_atom_Å": 0.17, "wavenumbers_cm-1": "179i 39 52 76 91 110 121 140 185 212 388 510 1126 1540 1551 3090 3343 3426", "structure_Å": "Mo1 0.00 0.00 1.12; I2 -1.62 -1.60 2.68; N3 1.64 1.63 2.25; H4 2.37 2.31 1.94; H5 0.97 2.16 2.82; H6 2.13 0.94 2.84; Mo(s) 0.01 0.02 -2.05; Mo(s) 1.57 1.56 -0.24; Mo(s) -1.58 -1.55 -0.21; Mo(s) 1.50 -1.48 -0.23; Mo(s) -1.46 1.51 -0.23"}}, "doubts": ["Some of these results are doubtful; see the notes after them."], "notes_on_the_results": {"doubts": ["NH3* had the program's warning on its electronic state: density in vacuum."]}, "run_times": ["a search for a fragment's poses with the learned potential PET-MAD (114 atoms): 667 s on 16 vCPUs (AMD EPYC).", "a search for a step's saddles with the learned potential PET-MAD (114 atoms): 2,277 s on 16 vCPUs (Intel Xeon).", "rev-vdW-DF2 search for a saddle and its ends in our DFT code, with the learned potential PET-MAD choosing the steps, 2 runs (114 atoms): 517 to 4,282 s each on 16 vCPUs (AMD EPYC, Intel Xeon).", "rev-vdW-DF2 relaxation of a slab in our DFT code (108 atoms): 56 s on 16 vCPUs (AMD EPYC).", "rev-vdW-DF2 single point on a slab in our DFT code, with a search for lower electronic states, 3 runs (108 to 114 atoms): 31 to 1,487 s each on 16 vCPUs (AMD EPYC, Intel Xeon).", "r²SCAN+rVV10 single point on a slab in our DFT code, with a search for lower electronic states, 2 runs (108 to 114 atoms): 227 to 291 s each on 16 vCPUs (AMD EPYC).", "optB88-vdW single point on a slab in our DFT code, with a search for lower electronic states, 2 runs (108 to 114 atoms): 95 to 278 s each on 16 vCPUs (Intel Xeon).", "RPBE single point on a slab in our DFT code, with a search for lower electronic states, 2 runs (108 to 114 atoms): 111 to 122 s each on 16 vCPUs (Intel Xeon).", "searches for saddles and their ends with a learned potential, and not DFT (114 atoms): 12 s on one shared H100.", "rev-vdW-DF2 force constants of an adsorbate by finite differences in our DFT code (114 atoms): 927 s on 16 vCPUs (AMD EPYC)."]}